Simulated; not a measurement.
{"formula": "MgBe2Se3", "space_group": "Cc", "property": "dielectric response", "method": {"name": "r²SCAN perturbation theory, at 0 K", "program": "dft", "known_error": "In our tests against measurements, in r²SCAN, electronic permittivities of main-group and closed-shell compounds were typically 4% too high (65 crystals), and static ones under 20 were 4% off (85, mostly measured at room temperature)."}, "notes": ["The indices and the reflectance, at normal incidence, hold well below the gap and above the vibrations, and the polarisability is by Clausius and Mossotti's relation. A single permittivity is a mean over directions, and the single index and the reflectance follow from the mean electronic permittivity. The principal indices are listed lowest first, and the birefringence is their spread.", "Tensors have x along a and y in the plane of a and b, and a Born tensor is that of the atom at its site's listed position, with a row for each direction of the field. An element's sites are numbered in the structure's order.", "The listed frequencies are harmonic, at Γ and transverse, with each degenerate set given once. Stability away from Γ wasn't calculated.", "The static permittivity is for a cell that keeps its shape, so it leaves out any part from a piezoelectric strain.", "The remaining notes are on the crystal's structure and ground state.", "The gap in r²SCAN is typically 20 to 30% too narrow, by our tests."], "caution": "Some of these results are doubtful; see the notes after them.", "values": {"static_permittivity": 7.73, "electronic_permittivity": 5.15, "ionic_permittivity": 2.57, "refractive_index": 2.27, "principal_refractive_indices": [2.267, 2.27, 2.274], "birefringence": 0.007, "reflectance_below_the_gap": 0.151, "electronic_polarisability_Å3_per_formula_unit": 16.6, "static_permittivity_tensor": [[7.75, 0, 0.09], [0, 7.6, 0], [0.09, 0, 7.83]], "electronic_permittivity_tensor": [[5.16, 0, 0.02], [0, 5.15, 0], [0.02, 0, 5.15]], "born_charges_e": [{"site": "Mg", "mean": 1.94, "tensor": [[1.94, 0.01, 0.05], [0.02, 1.99, -0.06], [0.05, 0.01, 1.88]]}, {"site": "Be1", "mean": 1.71, "tensor": [[1.77, 0.01, -0.19], [-0.07, 1.65, -0.01], [-0.19, 0, 1.72]]}, {"site": "Be2", "mean": 1.74, "tensor": [[1.68, -0.02, 0.16], [0.06, 1.77, 0.04], [0.16, 0.01, 1.77]]}, {"site": "Se1", "mean": -1.82, "tensor": [[-1.97, 0.2, -0.02], [0.18, -1.88, -0.09], [-0.07, -0.07, -1.61]]}, {"site": "Se2", "mean": -1.79, "tensor": [[-1.84, 0.21, -0.13], [0.17, -1.65, -0.12], [-0.12, -0.05, -1.9]]}, {"site": "Se3", "mean": -1.78, "tensor": [[-1.58, 0.03, 0.12], [0.01, -1.89, -0.03], [0.16, 0, -1.86]]}], "infrared_active_frequencies_cm-1": [81, 84, 101, 108, 125, 129, 148, 149, 162, 166, 175, 181, 191, 195, 200, 287, 294, 302, 306, 309, 310, 384, 406, 416, 418, 439, 461, 462, 473, 487, 491, 507, 507], "permittivity_that_each_adds": [0.0, 0.0, 0.0, 0.06, 0.02, 0.02, 0.01, 0.02, 0.01, 0.0, 0.01, 0.01, 0.0, 0.0, 0.0, 0.21, 0.09, 0.14, 0.17, 0.12, 0.02, 0.3, 0.04, 0.08, 0.05, 0.47, 0.32, 0.23, 0.01, 0.05, 0.02, 0.05, 0.02], "other_optical_frequencies_cm-1": [], "highest_polar_longitudinal_frequency_cm-1": 533}, "structure": {"cell": {"a": 6.624, "b": 11.589, "c": 6.565, "beta": 108.44}, "sites": [["Mg", "4a", 0, 0.0877, 0], ["Be", "4a", 0.0024, 0.4167, 0.9946], ["Be", "4a", 0.4961, 0.2431, 0.9937], ["Se", "4a", 0.3549, 0.3986, 0.0964], ["Se", "4a", 0.3594, 0.2315, 0.6274], ["Se", "4a", 0.4054, 0.0803, 0.1305]], "relaxed_in": "r²SCAN", "starting_structure": "a calculated one from the Alexandria database"}, "ground_state": {"method": "r²SCAN", "program": "dft", "energy_above_hull_meV_per_atom": 51, "magnetic_order": "none"}, "notes_on_the_results": {"notes": ["The k-mesh may be coarse for the vibrations. It wasn't refined further, since a small error in their forces would change the static permittivity by under 4%.", "Of the 2.57 that the ions add to the mean permittivity, 0.47 comes from the vibration at 439 cm⁻¹ (kinetic energy 91% Be), 0.32 from that at 461 cm⁻¹ (92% Be) and 0.30 from that at 384 cm⁻¹ (92% Be). The lowest vibration that adds 0.1 or more is at 287 cm⁻¹ (72% Mg and 28% Se), and adds 0.21. The polar vibrations' mean frequency, weighted by what each adds and taken over inverse squares, is 344 cm⁻¹. That leaves out those under 129 cm⁻¹, which together add only 0.09.", "The lowest optical vibration's kinetic energy is 82% Se and 15% Mg, and the highest one's 98% Be."]}, "run_times": {"this_property": ["r²SCAN DFPT Γ-point phonons, permittivity and Born charges with their ground state (12 atoms, 36 k-points, further k-points of its own for the field's response): 35 s on 16 vCPUs (AMD EPYC)."]}}